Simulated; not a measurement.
{"formula": "SrZnOSe", "space_group": "P2_12_12_1", "property": "effective masses", "method": {"name": "r²SCAN without spin–orbit coupling or phonons, as the bare bands' conductivity masses, averaged over each edge's carriers at 300 K", "program": "The DFT code and BoltzTraP2 26.3.1", "known_error": "In our tests against HSE06 with spin–orbit coupling, r²SCAN's mean masses were 8% off for the electrons of 12 semiconductors and 13% off for the holes of nine, which were mostly too light."}, "notes": ["A carrier's mass is the harmonic mean over directions.", "The distance to the next band is the least at one k-point, among the states within 0.1 eV of the edge.", "The remaining notes are on the crystal's structure and ground state.", "The gap in r²SCAN is typically 20 to 30% too narrow, by our tests."], "caution": "The crystal's structure or ground state is in some doubt; see the notes after the results.", "structure": {"cell": {"a": 6.043, "b": 6.931, "c": 7.758}, "sites": [["Sr", "4a", 0.0987, 0.0144, 0.157], ["Zn", "4a", 0.0831, 0.6687, 0.8957], ["O", "4a", 0.1266, 0.2145, 0.4147], ["Se", "4a", 0.1096, 0.3177, 0.8547]], "relaxed_in": "r²SCAN", "starting_structure": "a calculated one from the Open Quantum Materials Database"}, "values": {"electron_mass_mₑ": 0.26, "electron_masses_by_direction_mₑ": {"along b": 0.25, "along c": 0.26, "along a": 0.28}, "electron_density_of_states_mass_mₑ": 0.25, "effective_density_of_conduction_states_at_300_K_per_cm3": 3.2e+18, "conduction_bottom_at": "Γ", "distance_to_the_next_conduction_band_eV": 1.55, "hole_mass_mₑ": 1.6, "hole_masses_by_direction_mₑ": {"along a": 1.2, "along c": 1.6, "along b": 2.1}, "hole_density_of_states_mass_mₑ": 2.1, "effective_density_of_valence_states_at_300_K_per_cm3": 7.6e+19, "valence_top_at": "Γ", "distance_to_the_next_valence_band_eV": 0.01}, "ground_state": {"method": "r²SCAN", "program": "dft", "energy_above_hull_meV_per_atom": 53, "magnetic_order": "none"}, "notes_on_the_results": {"notes": ["The remaining notes are on the crystal's structure and ground state.", "Another structure of this formula, one from OQMD in space group P6_3mc, lies 53 meV per atom below the crystal."]}, "run_times": {"this_property": ["r²SCAN single point with band energies, 6 runs (16 atoms, 36 k-points): from 8 s (bands at 39 k-points) to 40 s (bands at 320 k-points) on 16 vCPUs, summing to 2.7 min.", "BoltzTraP2, band interpolation and Boltzmann transport (16 atoms, 5 bands, 555 irreducible k-points): 12 s on 4 vCPUs (AMD EPYC).", "Together these used 44 vCPU-minutes."]}}